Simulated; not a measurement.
{"formula": "WS2", "space_group": "P6_3/mmc", "property": "a dopant's or impurity's charge states, levels and formation energy", "of": {"defect": "P on W's site"}, "series": ["Guests on W's site in WS2 (P6_3/mmc)", "P on W's site in different crystals"], "results": {"r²SCAN+rVV10": {"method": {"name": "r²SCAN+rVV10 supercell at one k-point, searched from several starting structures in PBEsol, corrected for its size, and set against HSE06's band edges, with the energies of the states that are stable or nearly so from a larger supercell of 114 atoms at four k-points", "program": "VASP 6.6.1 for the supercells and the alignment of the band edges, and our DFT code for the host's permittivities, gap in HSE06 and competing phases, with our own scripts for the search, the relaxations and the size correction", "known_error": "As it's run here, 16 levels of single donors were 0.12 eV from measured ones on average, or 39% of their mean depth. It gave no value for 4 more, which may be the harder ones. The tests of the method as it's run here weren't blind: the calculation, and our rules for which values count, were refined after results on those cases had been seen, though nothing was fitted to them. With earlier builds and no larger supercell, a blind test missed our pass mark on 20 donors, whose depths were 0.15 eV from measured ones on average (75% of the mean depth). Formation energies were checked only for 8 interstitial 3d metals in Si, and were 0.43 eV (16%) from measured ones on average, and mostly too low.", "formation_energies": "They are VASP's, all raised by 0.01 eV, which is our DFT code's difference from it on single points at a charge of −1, each with its own elements. That is because VASP's PAW files here are lighter."}, "values": {"host_band_gap_in_HSE06_eV": 1.58, "stable_charges": [0, -1], "further_charges_may_be_stable": true, "transition_levels": [{"charges": "0/-1", "above_valence_band_eV": 0.34, "below_conduction_band_eV": 1.24}], "formation_energy_with_fermi_level_at_valence_band_top_eV": {"+1": 3.33, "0": 3.23, "-1": 3.58}, "formation_energy_with_fermi_level_in_mid_gap_eV": 2.79, "growth_for_these_energies": {"favours_the_defect": "most", "chemical_potentials_from_elements_at_0_K_eV": {"P": -0.33, "W": -2.43}, "in_equilibrium_with": ["solid P₄S₉ from the Materials Project", "solid P₄S₇ from the Materials Project"]}, "unpaired_electrons": {"0": 1, "-1": 0}, "capture_of_a_carrier": {"check_of_the_relaxation_energy": {"method": "r²SCAN+rVV10 in VASP, on its own structures, corrected for each cell's size", "in_the_first_supercell_at_one_k_point_eV": 0.02, "in_114_atoms_with_four_k_points_eV": 0.04}, "charge_before": 0, "captures": "electron", "zero_phonon_line_eV": 1.23, "relaxation_energy_eV": 0.02, "mean_phonon_energy_meV": null, "huang_rhys_factor": null, "classical_barrier_to_nonradiative_capture_eV": null, "emission_peak_if_radiative_eV": 1.21, "emission_width_at_300_K_eV": 0.08}}, "bader_charges": {"method": "Bader's partition of r²SCAN+rVV10's density in our DFT code, on VASP's structures and spins, in units of e. They are usually much smaller than formal charges.", "by_the_cell's_charge": {"0": {"guest": 0.6, "atom_that_it_replaces": 1.46, "nearest_neighbours": [{"element": "W", "count": 2, "mean_charge": 1.5, "in_the_perfect_crystal": 1.46}, {"element": "S", "count": 4, "mean_charge": -0.62, "in_the_perfect_crystal": -0.73}]}, "−1": {"guest": 0.6, "atom_that_it_replaces": 1.46, "nearest_neighbours": [{"element": "W", "count": 2, "mean_charge": 1.48, "in_the_perfect_crystal": 1.46}, {"element": "S", "count": 4, "mean_charge": -0.65, "in_the_perfect_crystal": -0.73}]}, "−2": {"guest": 0.54, "atom_that_it_replaces": 1.46, "nearest_neighbours": [{"element": "W", "count": 2, "mean_charge": 1.46, "in_the_perfect_crystal": 1.46}, {"element": "S", "count": 4, "mean_charge": -0.7, "in_the_perfect_crystal": -0.73}]}}}, "second_code": {"method": "Our DFT code repeated the stable states in r²SCAN+rVV10 as single points on VASP's structures and spins, with its own PAW files and its own energies of the elements. It then searched each for a lower electronic state, with the spin free and the atoms held. The structures, the band edges, any change in a larger supercell and any hydrogen-like estimate are taken from the first calculation, so those aren't checked.", "levels_above_valence_band": {"(0/−1)": {"VASP_eV": 0.34, "dft_eV": 0.34, "difference_as_percent_of_the_gap": -0.5}}, "formation_energy_from_the_elements_in_mid_gap": {"VASP_eV": 4.87, "dft_eV": 4.88, "difference_as_percent": 0.2}, "search_by_charge": {"0": "It found no state more than 0.05 eV lower.", "−1": "It found no state more than 0.05 eV lower.", "−2": "It found no state more than 0.05 eV lower."}}, "g0w0": {"method": "Our DFT code ran G₀W₀ from r²SCAN, without spin–orbit coupling, on the host's own cell, with a k-mesh of 5×5×2, and on the defect's closed shells, with the supercell's 54 sites and one k-point. A closed shell's quasiparticle gives the level with the atoms held, and our own code corrects that for the cell's size, taking its charge as a point. It also adds the change that treating the layers as dielectric slabs makes to r²SCAN+rVV10's level in that cell. VASP's energy of the relaxation that follows is added where an electron leaves, and subtracted where one arrives. A level that takes several electrons at once is the mean of its steps. These levels weren't converged in the cell's size or checked against measurements, and a d or f level can depend strongly on the functional from which G₀W₀ starts.", "host's_gap_eV": 1.58, "levels": {"(0/−1)": {"r²SCAN+rVV10's_level_as_percent_of_HSE06's_gap": 22, "G₀W₀'s_level_above_its_valence_band_eV": 0.38, "as_percent_of_its_gap": 24, "steps": [{"from_charge": -1, "to_charge": 0, "G₀W₀'s_level_with_the_atoms_held_eV": 0.41, "r²SCAN+rVV10's_relaxation_energy_eV": 0.04, "change_in_a_larger_supercell_eV": -0.08}]}}}}, "HSE06": {"method": {"name": "HSE06 supercell at one k-point, with the atoms relaxed from where r²SCAN+rVV10 left them after a search in PBEsol, and corrected for its size, with r²SCAN+rVV10's changes of energy in a larger supercell of 114 atoms at four k-points", "program": "Our DFT code, after the semilocal runs in VASP 6.6.1, with our own scripts for the search, the relaxations and the size correction", "known_error": "As it's run here, 19 levels of single donors were 0.10 eV from measured ones on average, or 32% of their mean depth. It gave no value for 1 more, which may be the harder ones. The tests of the method as it's run here weren't blind: the calculation, and our rules for which values count, were refined after results on those cases had been seen, though nothing was fitted to them. With an earlier build of VASP, no larger supercell and the atoms held, a blind test missed our pass mark on 20 donors, whose depths were 0.13 eV from measured ones on average (59% of the mean depth)."}, "values": {"host_band_gap_eV": 1.59, "stable_charges": [0, -1], "further_charges_may_be_stable": true, "transition_levels": [{"charges": "0/-1", "above_valence_band_eV": 0.21, "below_conduction_band_eV": 1.38}], "capture_of_a_carrier": {"check_of_the_relaxation_energy": {"method": "r²SCAN+rVV10 in VASP, on its own structures, corrected for each cell's size", "in_the_first_supercell_at_one_k_point_eV": 0.02, "in_114_atoms_with_four_k_points_eV": 0.04}, "charge_before": 0, "captures": "electron", "zero_phonon_line_eV": 1.38, "relaxation_energy_eV": 0.03, "mean_phonon_energy_meV": null, "huang_rhys_factor": null, "classical_barrier_to_nonradiative_capture_eV": null, "emission_peak_if_radiative_eV": 1.34, "emission_width_at_300_K_eV": 0.1}}}, "DD-RSH-CAM": {"method": {"name": "DD-RSH-CAM supercell at one k-point, with the atoms relaxed from where r²SCAN+rVV10 left them after a search in PBEsol, and corrected for its size, with r²SCAN+rVV10's changes of energy in a larger supercell of 114 atoms at four k-points", "program": "Our DFT code, after the semilocal runs in VASP 6.6.1, with our own scripts for the search, the relaxations and the size correction", "known_error": "As it's run here, 20 levels of single donors were 0.15 eV from measured ones on average, or 50% of their mean depth, and mostly too deep. The tests of the method as it's run here weren't blind: the calculation, and our rules for which values count, were refined after results on those cases had been seen, though nothing was fitted to them. With an earlier build of VASP, no larger supercell and the atoms held, a blind test missed our pass mark on 17 donors, whose depths were 0.19 eV from measured ones on average (79% of the mean depth)."}, "values": {"host_band_gap_eV": 1.62, "stable_charges": [0, -1], "further_charges_may_be_stable": true, "transition_levels": [{"charges": "0/-1", "above_valence_band_eV": 0.27, "below_conduction_band_eV": 1.35}], "capture_of_a_carrier": {"check_of_the_relaxation_energy": {"method": "r²SCAN+rVV10 in VASP, on its own structures, corrected for each cell's size", "in_the_first_supercell_at_one_k_point_eV": 0.02, "in_114_atoms_with_four_k_points_eV": 0.04}, "charge_before": 0, "captures": "electron", "zero_phonon_line_eV": 1.35, "relaxation_energy_eV": 0.03, "mean_phonon_energy_meV": null, "huang_rhys_factor": null, "classical_barrier_to_nonradiative_capture_eV": null, "emission_peak_if_radiative_eV": 1.32, "emission_width_at_300_K_eV": 0.1}}}}, "agreement": "The functionals r²SCAN+rVV10, HSE06 and DD-RSH-CAM agree that this defect can turn negative (an acceptor level), and that it is stable at a charge of 0 and −1. A level counts here however deep it is, and needn't dope the crystal. Further charges may be stable in each. The one level that can be compared is (0/−1): r²SCAN+rVV10, HSE06 and DD-RSH-CAM put it 22%, 13% and 17% of the way up their gaps, and differ by 9% of the gap. These results aren't independent: the hybrids start from r²SCAN+rVV10's structures and spins, or from each other's, and try no other charge, and r²SCAN+rVV10 takes HSE06's band edges.", "formation_energy_from_the_elements_in_mid_gap": {"about": "The guest comes from its element at 0 K, and any atom that it replaces returns to its own, so no compound limits their chemical potentials. The Fermi level is in the middle of HSE06's gap, and each method has its own lowest charge there. The elements have r²SCAN's structures and magnetic orders in each method, but for weak moments and moves worth under 0.05 eV, and any change that r²SCAN found in a larger supercell is added in each. Unless it's noted otherwise, the r²SCAN and rev-vdW-DF2 values are VASP's, shifted by our DFT code's difference from it on single points in r²SCAN. The HSE06 value comes from the same code and supercells as its levels, with no dispersion forces. The rev-vdW-DF2 value comes from single points in VASP on r²SCAN's structures and spins, at each charge within 0.5 eV of the lowest in r²SCAN. HSE06's and rev-vdW-DF2's formation energies haven't been checked against measurements. HSE06's value rests on elemental W, and a hybrid is poorly suited to a metal with partly filled d bands.", "r²SCAN+rVV10": {"program": "VASP, shifted towards our DFT code", "charge": -1, "energy_eV": 4.88}, "HSE06": {"program": "our DFT code", "charge": -1, "energy_eV": 5.0, "by_charge_with_fermi_level_at_valence_band_top_eV": {"0": 5.58, "−1": 5.79}}, "rev-vdW-DF2": {"program": "VASP, shifted towards our DFT code", "charge": -1, "energy_eV": 4.57}, "agreement": {"on_the_sign": "they agree", "spread_eV": 0.43, "spread_as_percent_of_the_mean_size": 9}}, "explaining_quantities": {"about": "These are for the first supercell, and the charges that came out stable, except those whose energy is only an estimate. Each functional relaxes from the last one's structure, and stops once it's predicted to gain under 8 meV more (16 in r²SCAN, after its first step), so distances may be a few hundredths of an Å off its own minimum, or still the last one's. One k-point can split bonds that should be equal, by as much as 6% for a soft centre in a narrow gap, and so a splitting of that size doesn't show a real distortion. A guest's move off its site may be false too. Orbitals are Kohn–Sham ones at the supercell's one k-point, which misses the band edges, and count from that functional's own valence-band top with no correction for the cell's charge, so they aren't transition levels. The nearest atoms needn't all be bonded.", "host_band_edges_on_r²SCAN+rVV10's_structure_with_the_mean_potentials_aligned": {"r²SCAN+rVV10": {"valence_band_top_eV": 0.0, "conduction_band_bottom_eV": 1.15}, "HSE06": {"valence_band_top_eV": -0.25, "conduction_band_bottom_eV": 1.33}}, "host_static_permittivity_in_r²SCAN_principal_values": [5.4, 13.3, 13.3], "r²SCAN+rVV10": {"moments_and_shares": "within VASP's atomic spheres", "nearest_atoms_of_the_replaced_atom_Å": {"S": [2.4, 2.4, 2.41, 2.41, 2.41, 2.41]}, "by_charge": {"0": {"no_atom_moved_in_this_functional": true, "nearest_atoms_Å": {"S": [2.26, 2.26, 2.27, 2.27, 2.8], "W": [2.71, 2.72]}, "guest_off_its_site_Å": 0.58, "largest_move_of_a_host_atom_Å": 0.09, "the_cell's_moment_μB": 1, "moment_on_the_guest_μB": 0.01, "highest_filled_orbital": {"eV": -0.26, "percent_on_the_guest": 2}, "lowest_empty_orbital": {"eV": 0.08, "percent_on_the_guest": 3}}, "-1": {"no_atom_moved_in_this_functional": true, "nearest_atoms_Å": {"S": [2.26, 2.26, 2.27, 2.27, 2.81], "W": [2.72, 2.73]}, "guest_off_its_site_Å": 0.57, "largest_move_of_a_host_atom_Å": 0.08, "the_cell's_moment_μB": 0, "highest_filled_orbital": {"eV": 0.28, "percent_on_the_guest": 3}, "lowest_empty_orbital": {"eV": 1.07, "percent_on_the_guest": 7}}, "-2": {"is_settled": false, "no_atom_moved_in_this_functional": true, "nearest_atoms_Å": {"S": [2.29, 2.3, 2.3, 2.3, 2.85, 2.86], "W": [2.73, 2.75]}, "guest_off_its_site_Å": 0.56, "largest_move_of_a_host_atom_Å": 0.07, "the_cell's_moment_μB": 1, "moment_on_the_guest_μB": 0.05, "highest_filled_orbital": {"eV": 1.16, "percent_on_the_guest": 6}, "lowest_empty_orbital": {"eV": 1.41, "percent_on_the_guest": 5}}}}, "HSE06": {"moments_and_shares": "Hirshfeld's and Voronoi's, in our DFT code", "nearest_atoms_of_the_replaced_atom_Å": {"S": [2.39, 2.39, 2.4, 2.4, 2.4, 2.4]}, "by_charge": {"0": {"nearest_atoms_Å": {"S": [2.24, 2.25, 2.25, 2.25, 2.8], "W": [2.71, 2.72]}, "guest_off_its_site_Å": 0.58, "largest_move_of_a_host_atom_Å": 0.09, "the_cell's_moment_μB": 1, "moment_on_the_guest_μB": 0.01, "highest_filled_orbital": {"eV": -0.39, "percent_on_the_guest": 3}, "lowest_empty_orbital": {"eV": 0.42, "percent_on_the_guest": 4}}, "-1": {"nearest_atoms_Å": {"S": [2.25, 2.25, 2.25, 2.25, 2.81], "W": [2.72, 2.73]}, "guest_off_its_site_Å": 0.58, "largest_move_of_a_host_atom_Å": 0.09, "the_cell's_moment_μB": 0, "highest_filled_orbital": {"eV": 0.22, "percent_on_the_guest": 4}, "lowest_empty_orbital": {"eV": 1.49, "percent_on_the_guest": 8}}, "-2": {"is_settled": false, "nearest_atoms_Å": {"S": [2.28, 2.28, 2.29, 2.29, 2.85], "W": [2.73, 2.74]}, "guest_off_its_site_Å": 0.56, "largest_move_of_a_host_atom_Å": 0.06, "the_cell's_moment_μB": 1, "moment_on_the_guest_μB": 0.07, "highest_filled_orbital": {"eV": 1.23, "percent_on_the_guest": 7}, "lowest_empty_orbital": {"eV": 1.84, "percent_on_the_guest": 5}}}}, "DD-RSH-CAM": {"moments_and_shares": "Hirshfeld's and Voronoi's, in our DFT code", "nearest_atoms_of_the_replaced_atom_Å": {"S": [2.39, 2.39, 2.4, 2.4, 2.4, 2.4]}, "by_charge": {"0": {"nearest_atoms_Å": {"S": [2.25, 2.25, 2.25, 2.26, 2.8], "W": [2.71, 2.72]}, "guest_off_its_site_Å": 0.58, "largest_move_of_a_host_atom_Å": 0.09, "the_cell's_moment_μB": 1, "moment_on_the_guest_μB": 0.01, "highest_filled_orbital": {"eV": -0.35, "percent_on_the_guest": 3}, "lowest_empty_orbital": {"eV": 0.49, "percent_on_the_guest": 4}}, "-1": {"nearest_atoms_Å": {"S": [2.25, 2.25, 2.25, 2.25, 2.8], "W": [2.72, 2.73]}, "guest_off_its_site_Å": 0.57, "largest_move_of_a_host_atom_Å": 0.08, "the_cell's_moment_μB": 0, "highest_filled_orbital": {"eV": 0.25, "percent_on_the_guest": 4}, "lowest_empty_orbital": {"eV": 1.52, "percent_on_the_guest": 8}}, "-2": {"is_settled": false, "nearest_atoms_Å": {"S": [2.28, 2.28, 2.29, 2.29, 2.85], "W": [2.73, 2.75]}, "guest_off_its_site_Å": 0.55, "largest_move_of_a_host_atom_Å": 0.06, "the_cell's_moment_μB": 1, "moment_on_the_guest_μB": 0.07, "highest_filled_orbital": {"eV": 1.21, "percent_on_the_guest": 7}, "lowest_empty_orbital": {"eV": 1.87, "percent_on_the_guest": 6}}}}}, "structure": {"host": {"relaxed_in": "r²SCAN+rVV10", "relaxed_by": "our DFT code", "cell": {"a": 3.17, "c": 12.494}, "sites": [["W", "2c", "1/3", "2/3", 0.25], ["S", "4f", "1/3", "2/3", 0.6249]], "starting_structure": "a measured one from the Crystallography Open Database"}, "defect_in_r²SCAN+rVV10": {"supercell_vectors_Å": [[9.511, 0.0, 0.0], [4.756, 8.237, 0.0], [0.0, 0.0, 12.494]], "the_16_nearest_atoms_from_the_guest_by_charge_Å": {"0": [["S", -0.54, 1.6, -1.51], ["S", 1.12, -1.26, -1.51], ["S", -0.54, 1.57, 1.54], ["S", 1.09, -1.26, 1.54], ["W", 1.11, 2.47, 0.03], ["W", 2.71, -0.28, 0.03], ["S", -2.09, -1.21, -1.43], ["S", -2.13, -1.24, 1.58], ["W", -2.09, 2.54, 0.03], ["W", 1.15, -3.09, 0.03], ["S", 2.69, 1.55, -1.54], ["S", 2.69, 1.55, 1.6], ["W", -3.72, -0.33, 0.05], ["W", -2.14, -3.06, 0.05], ["S", -3.64, 1.53, -1.5], ["S", -0.5, -3.93, -1.5]], "-1": [["S", -0.53, 1.59, -1.51], ["S", 1.11, -1.26, -1.51], ["S", -0.54, 1.58, 1.53], ["S", 1.11, -1.26, 1.53], ["W", 1.1, 2.49, 0.01], ["W", 2.72, -0.3, 0.01], ["S", -2.07, -1.2, -1.46], ["S", -2.09, -1.22, 1.52], ["W", -2.09, 2.52, 0.01], ["W", 1.14, -3.08, 0.01], ["S", 2.68, 1.55, -1.55], ["S", 2.68, 1.54, 1.58], ["W", -3.7, -0.32, 0.02], ["W", -2.12, -3.06, 0.02], ["S", -3.65, 1.54, -1.52], ["S", -0.49, -3.94, -1.52]], "-2, not settled": [["S", -0.5, 1.61, -1.55], ["S", -0.5, 1.61, 1.56], ["S", 1.15, -1.25, -1.55], ["S", 1.15, -1.25, 1.56], ["W", 1.11, 2.5, 0.0], ["W", 2.73, -0.3, 0.0], ["S", -2.08, -1.21, -1.52], ["S", -2.08, -1.22, 1.53], ["W", -2.07, 2.52, 0.0], ["W", 1.15, -3.07, 0.0], ["S", 2.69, 1.55, -1.56], ["S", 2.69, 1.55, 1.56], ["W", -3.68, -0.31, 0.0], ["W", -2.1, -3.05, 0.01], ["S", -3.64, 1.54, -1.53], ["S", -3.63, 1.55, 1.54]]}}}, "notes": {"on all the methods": ["Charges from +1 to −3 were calculated, in a supercell of 54 atoms whose images lie 9.5 Å apart. There, at one mean-value k-point, away from Γ, VASP relaxed 79 defect structures with PBEsol, and then, with r²SCAN+rVV10, the best at each charge that the defect held. A relaxation stops, often at its first step in the second functional, once it is predicted to gain under 4 meV more in the first or 8 meV in the second (16 after its first step), and that gain is counted. One that runs out of steps may have up to 50 meV left. The size correction (after Kumagai and Oba) uses a static permittivity of 5.4 to 13.3 by axis. That correction takes the crystal as uniform, and served for the search's comparisons of sites, structures and spins in PBEsol and r²SCAN+rVV10, and for relaxation energies. For the formation energies and levels it was then replaced, in each functional and supercell, by a like correction for a Gaussian charge in a stack of dielectric slabs, one for each layer, with 0.8 Å of vacuum between them and the same overall permittivities. That includes a dipole across the nearest gap between layers, whose size was matched to the far atoms' potentials. None of the tests against measurements used the slabs. Of the structures in PBEsol, 52 began from random distortions, at charges of +1, 0, −1, −2 and −3. Where PBEsol left other forms near the best there, the lowest few were relaxed in r²SCAN+rVV10 too. Last, four in PBEsol began from the best structure of a nearby charge. That stage found no clearly lower state that is counted. Since the first supercell's size can decide between close structures, three more of them, at charges of 0 and −1, were relaxed in r²SCAN+rVV10 in a larger one too. No clearly lower state came of that.", "Only the nearest neighbours are listed, so longer bonds may be left out.", "Every value leaves out spin–orbit coupling, which in r²SCAN+rVV10 narrows the host's gap by 0.05 eV (4%).", "The host was relaxed with its symmetry kept. On a coarser k-mesh that both codes took, VASP's gap with the supercell's PAW files differs from our DFT code's in HSE06 by +0.033 eV (+2.1%), and in DD-RSH-CAM by +0.042 eV (+2.6%). The conduction-band bottom is set by our DFT code's gap, so depths below it from VASP's cells would change by as much against VASP's own.", "DD-RSH-CAM's share of exact exchange comes from the electronic permittivity in r²SCAN, and wasn't made self-consistent. Fitted to the screening in the random-phase approximation on r²SCAN's bands, its inverse range is 1.40 Å⁻¹.", "The search can still miss a lower structure. In 91 settled defects of a random sample, twelve further random starting structures at each charge that they held lowered the least energy at some Fermi level by over 0.1 eV in 11, in r²SCAN's first supercell. The median of those falls was 0.4 eV (17% of the gap), and the largest 1.9 eV. Counting unstable charges too, 27 of 424 states fell by over 0.1 eV. This record's values include no such further random structures.", "To scale any error here, 0.1 eV is 6.3% of this crystal's gap in HSE06. The tests and other runs of ours that the methods' notes cite mostly used earlier builds of the programs."], "on r²SCAN+rVV10": ["Aligned by the mean electrostatic potential, HSE06's valence-band top lies 0.25 eV below r²SCAN+rVV10's, and its conduction-band bottom 0.19 eV above r²SCAN+rVV10's, whose gap is 1.15 eV with the supercell's settings. Unless it is said below, a deep level stays put while those edges move, so its depth changes by that edge's shift.", "With r²SCAN+rVV10, VASP also relaxed the states that are stable or nearly so in a larger supercell, of 114 atoms whose images lie 13.8 Å apart, and corrected them likewise. That changed their energies by +0.05 eV at 0, −0.02 eV at −1 and −0.05 eV at −2. In that cell they and the perfect crystal were last relaxed with four k-points in place of one, which by itself changed their energies by up to 0.04 eV. One more state was run in that cell, but at a charge of +1, a filled level lies too near an empty one there to be sure that it holds its electrons, so its energy is less sure. The results include those changes, while the structures and the relaxation that follows a capture are the first cell's. Any other charge takes the change of the nearest one that was repeated. Counting from the valence-band top, the first cell alone gave (0/−1) at 0.42 eV; (−1/−2) at 1.48 eV. Not all of that is settled.", "No positive state was found to be stable in the gap (though the crossing (+1/0) lies only 0.10 eV inside the valence band).", "At a charge of 0, with one unpaired electron and 82% of the atoms' spin on four W, it has 4 S at 2.26 Å and 2 W at 2.72 Å, where W had 6 S at 2.41 Å (of which 2 S are now 2.80 to 2.93 Å away), and lies 0.6 Å off the site. At a charge of −1, it has 4 S at 2.26 Å and 2 W at 2.73 Å, where W had 6 S at 2.41 Å (of which 2 S are now 2.81 to 2.86 Å away), and lies 0.6 Å off the site. At a charge of −2, with one unpaired electron and 58% of the atoms' spin on two W and two S, it has 4 S at 2.30 Å and 2 W at 2.74 Å, where W had 6 S at 2.41 Å (of which 2 S are now 2.85 Å away), and lies 0.6 Å off the site.", "At a charge of −3 it or the atoms near it can rearrange, but the best such structure that was found misses being stable by 0.38 eV where it comes nearest: it has 3 S at 2.21 Å, where W had 6 S at 2.41 Å (of which 3 S are now 2.71 to 2.76 Å away), and lies 0.4 Å off the site.", "At a charge of 0 the defect can capture an electron from the conduction-band bottom, which frees 1.23 eV. The atoms then move, by 0.9 amu^½ Å in mass-weighted distance, and give 0.02 eV to phonons, so the emission peaks at 1.21 eV. They relax too little within the cell for the phonons' energy to be told from noise, but by a classical estimate the band is 0.08 eV wide at half its height at 300 K. As it came, that energy is 36 meV, for a Huang–Rhys factor of 0.7, which is only for information. The two states' parabolas cross 15.2 eV up, which is the classical barrier to capture without light. Any error in HSE06's gap passes into these energies. With so little relaxation the barrier can't be told from noise either. In our tests of an earlier version of this method in GaN, emission peaks were 0.15 to 0.9 eV too low, or 4 to 26% of its gap.", "Each layer's mean position in its plane was held, since in a supercell one defect can make whole layers slide, as it couldn't in a large crystal.", "At a charge of −2 the last electron lies on the host, is repelled by the defect, and is bound by less than the conduction-band bottom moves from r²SCAN to HSE06, so that charge isn't counted. Whether a charge more negative than −1 is stable isn't known, since that turns on an energy that this method can't give.", "These numbers aren't settled, and are only for information. With the Fermi level at the valence-band top, the formation energy came out at 5.03 eV at a charge of −2 and 6.99 eV at −3. Counted from the valence-band top, the runs put the level (−1/−2) at 1.45 eV.", "The chemical potentials rest on energies at 0 K in r²SCAN+rVV10, by our DFT code, of the elements, the host and any competing phases, each relaxed within its symmetry and searched for lower magnetic states in small cells. Those phases were picked from lists of known and predicted crystals by earlier calculations and learned potentials' estimates, so one may have been missed. Unmeasured cells that seem to be only the host with a little of the guest weren't counted.", "The potentials depend on a compound that is made of molecules, and is counted as a solid at 0 K. If it's a gas in a real growth, the defect's cost could differ by an eV or more."], "on HSE06": ["Our DFT code then relaxed the perfect cell and five of the defect's structures in HSE06, on the same lattice but without dispersion forces. The perfect cell's atoms moved by up to 0.01 Å, which gained 0.04 eV, and the defect's structures were given the same moves beforehand. The valence-band top and the gap of 1.59 eV are HSE06's by our DFT code for the crystal's own cell, whose atoms were relaxed likewise, but on a k-mesh and with its symmetry kept. That widened the gap by 0.01 eV.", "A charge of −2 isn't counted, since in r²SCAN the last carrier at −2 lies on the host, and is repelled by the defect.", "At each structure's end our DFT code searched for a lower electronic state, with the net spin free. The atoms were held in that search, so it can miss a state that is lower only once they have moved. For the states that count it found none more than 0.03 eV lower.", "With r²SCAN+rVV10, VASP also relaxed the states that are stable or nearly so in a larger supercell, of 114 atoms whose images lie 13.8 Å apart, and corrected them likewise. That changed their energies by +0.05 eV at 0, −0.02 eV at −1 and −0.05 eV at −2. In that cell they and the perfect crystal were last relaxed with four k-points in place of one, which by itself changed their energies by up to 0.04 eV. One more state was run in that cell, but at a charge of +1, a filled level lies too near an empty one there to be sure that it holds its electrons, so its energy is less sure. HSE06 wasn't run in that cell, and its energies at those charges are given the same changes. Any other charge takes the change of the nearest one that was repeated.", "As the Fermi level rises through the gap, the defect's charge seems to go from 0 to −1, then −2. (0/−1) lies 0.21 eV above the valence-band top and 1.38 eV below the conduction-band bottom. (−1/−2) isn't settled, and came out 1.38 eV above the valence-band top and 0.21 eV below the conduction-band bottom. No positive state was found to be stable in the gap (though the crossing (+1/0) lies only 0.27 eV inside the valence band).", "Counting from the valence-band top, the study from r²SCAN+rVV10's energies, in HSE06's gap of 1.58 eV on r²SCAN's structure, has (0/−1) at 0.35 eV; (−1/−2) at 1.45 eV. Not all of that study's levels are settled.", "At a charge of 0, with one unpaired electron and 79% of the atoms' spin on four W, it has 4 S at 2.25 Å and 2 W at 2.71 Å, where W had 6 S at 2.40 Å (of which 2 S are now 2.80 to 2.94 Å away), and lies 0.6 Å off the site. At a charge of −1, it has 4 S at 2.25 Å and 2 W at 2.72 Å, where W had 6 S at 2.40 Å (of which 2 S are now 2.81 to 2.86 Å away), and lies 0.6 Å off the site. At a charge of −2, with one unpaired electron and 75% of the atoms' spin on two W, five S and one P, it has 4 S at 2.28 Å and 2 W at 2.74 Å, where W had 6 S at 2.40 Å (of which 2 S are now 2.85 Å away), and lies 0.6 Å off the site.", "At a charge of −3 it can rearrange, but the best such structure that was found misses being stable by 0.24 eV where it comes nearest: it has 3 S at 2.19 Å, where W had 6 S at 2.40 Å (of which 3 S are now 2.71 to 2.76 Å away), and lies 0.4 Å off the site.", "The defect's own relaxation in HSE06 gained 0.01 eV at +1, 0.01 eV at 0, 0.01 eV at −1, 0.01 eV at −2 and 0.02 eV at −3.", "At a charge of 0 the defect can capture an electron from the conduction-band bottom, which frees 1.38 eV. The atoms then move, by 0.9 amu^½ Å in mass-weighted distance, and give 0.03 eV to phonons, so the emission peaks at 1.34 eV. They relax too little within the cell for the phonons' energy to be told from noise, but by a classical estimate the band is 0.10 eV wide at half its height at 300 K. As it came, that energy is 32 meV, for a Huang–Rhys factor of 1.0, which is only for information. The two states' parabolas cross 14.0 eV up, which is the classical barrier to capture without light. Any error in HSE06's gap passes into these energies. With so little relaxation the barrier can't be told from noise either. This hybrid's light, as it's calculated here, wasn't checked against measurement.", "Each layer's mean position in its plane was held, since in a supercell one defect can make whole layers slide, as it couldn't in a large crystal. That near the conduction-band bottom, and at so high a charge, (−1/−2) may not lie in the gap at all, given the error of the correction for the cell's size."], "on DD-RSH-CAM": ["Our DFT code then relaxed the perfect cell and five of the defect's structures in DD-RSH-CAM, on the same lattice but without dispersion forces. The perfect cell's atoms moved by up to 0.01 Å, which gained 0.03 eV, and the defect's structures were given the same moves beforehand. The valence-band top and the gap of 1.62 eV are DD-RSH-CAM's by our DFT code for the crystal's own cell, whose atoms were relaxed likewise, but on a k-mesh and with its symmetry kept. That widened the gap by 0.01 eV. DD-RSH-CAM's share of exact exchange falls from 100% at short range to 9% at long range, which is the inverse of the crystal's electronic permittivity, and is half way between at 0.3 Å. Where a band edge is made of d levels whose shell isn't full, DD-RSH-CAM's gap can be far too wide: by 1 to 3 eV in the monoxides from MnO to NiO (Liu et al., 2020, J. Phys.: Condens. Matter 32, 015502). In our tests it is 0.7 eV too wide in TiO₂, whose shell is empty, and in LiCoO₂, whose cobalt has no moment, it is 6.5 eV where HSE06 gives 4.2.", "A charge of −2 isn't counted, since in r²SCAN the last carrier at −2 lies on the host, and is repelled by the defect.", "At each structure's end our DFT code searched for a lower electronic state, with the net spin free. The atoms were held in that search, so it can miss a state that is lower only once they have moved. For the states that count it found none more than 0.03 eV lower.", "With r²SCAN+rVV10, VASP also relaxed the states that are stable or nearly so in a larger supercell, of 114 atoms whose images lie 13.8 Å apart, and corrected them likewise. That changed their energies by +0.05 eV at 0, −0.02 eV at −1 and −0.05 eV at −2. In that cell they and the perfect crystal were last relaxed with four k-points in place of one, which by itself changed their energies by up to 0.04 eV. One more state was run in that cell, but at a charge of +1, a filled level lies too near an empty one there to be sure that it holds its electrons, so its energy is less sure. DD-RSH-CAM wasn't run in that cell, and its energies at those charges are given the same changes. Any other charge takes the change of the nearest one that was repeated.", "As the Fermi level rises through the gap, the defect's charge seems to go from 0 to −1, then −2. (0/−1) lies 0.27 eV above the valence-band top and 1.35 eV below the conduction-band bottom. (−1/−2) isn't settled, and came out 1.41 eV above the valence-band top and 0.21 eV below the conduction-band bottom. No positive state was found to be stable in the gap (though the crossing (+1/0) lies only 0.21 eV inside the valence band).", "Counting from the valence-band top, the study from r²SCAN+rVV10's energies, in HSE06's gap of 1.6 eV, has (0/−1) at 0.35 eV; (−1/−2) at 1.45 eV. That puts (0/−1) 1.23 eV and (−1/−2) 0.13 eV below HSE06's conduction-band bottom. Not all of that study's levels are settled.", "At a charge of 0, with one unpaired electron and 79% of the atoms' spin on four W, it has 4 S at 2.25 Å and 2 W at 2.72 Å, where W had 6 S at 2.40 Å (of which 2 S are now 2.80 to 2.94 Å away), and lies 0.6 Å off the site. At a charge of −1, it has 4 S at 2.25 Å and 2 W at 2.73 Å, where W had 6 S at 2.40 Å (of which 2 S are now 2.80 to 2.86 Å away), and lies 0.6 Å off the site. At a charge of −2, with one unpaired electron and 63% of the atoms' spin on two W, three S and one P, it has 4 S at 2.29 Å and 2 W at 2.74 Å, where W had 6 S at 2.40 Å (of which 2 S are now 2.85 Å away), and lies 0.6 Å off the site.", "At a charge of −3 it can rearrange, but the best such structure that was found misses being stable by 0.24 eV where it comes nearest: it has 3 S at 2.19 Å, where W had 6 S at 2.40 Å (of which 3 S are now 2.71 to 2.76 Å away), and lies 0.4 Å off the site.", "The defect's own relaxation in DD-RSH-CAM gained 0.01 eV at +1, 0.01 eV at 0, 0.01 eV at −1, 0.01 eV at −2 and 0.01 eV at −3.", "At a charge of 0 the defect can capture an electron from the conduction-band bottom, which frees 1.35 eV. The atoms then move, by 0.9 amu^½ Å in mass-weighted distance, and give 0.03 eV to phonons, so the emission peaks at 1.32 eV. They relax too little within the cell for the phonons' energy to be told from noise, but by a classical estimate the band is 0.10 eV wide at half its height at 300 K. As it came, that energy is 34 meV, for a Huang–Rhys factor of 1.0, which is only for information. The two states' parabolas cross 13.6 eV up, which is the classical barrier to capture without light. Any error in DD-RSH-CAM's gap passes into these energies. With so little relaxation the barrier can't be told from noise either. This hybrid's light, as it's calculated here, wasn't checked against measurement.", "Each layer's mean position in its plane was held, since in a supercell one defect can make whole layers slide, as it couldn't in a large crystal. That near the conduction-band bottom, and at so high a charge, (−1/−2) may not lie in the gap at all, given the error of the correction for the cell's size."]}, "run_times": ["HSE06 single point, with a search for lower states, in our DFT code (54 atoms): 169 s on 8 vCPUs (AMD EPYC).", "HSE06 relaxation, with a search for lower states, in our DFT code (54 atoms): 97 s on 8 vCPUs (AMD EPYC).", "HSE06 band edges of the host in our DFT code (6 atoms): 5 s on 16 vCPUs (AMD EPYC).", "HSE06 relaxation of the host's own cell in our DFT code (6 atoms): 15 s on 8 vCPUs (AMD EPYC).", "HSE06 band edges of the host in our DFT code (6 atoms): 19 s on 8 vCPUs (AMD EPYC).", "HSE06 relaxation, with a search for lower states, in our DFT code, 5 runs (54 atoms): 15 to 25 s each on one H200.", "DD-RSH-CAM single point, with a search for lower states, in our DFT code (54 atoms): 373 s on 8 vCPUs (AMD EPYC).", "DD-RSH-CAM relaxation, with a search for lower states, in our DFT code (54 atoms): 121 s on 8 vCPUs (AMD EPYC).", "DD-RSH-CAM band edges of the host in our DFT code (6 atoms): 8 s on 16 vCPUs (AMD EPYC).", "DD-RSH-CAM relaxation of the host's own cell in our DFT code (6 atoms): 13 s on 8 vCPUs (AMD EPYC).", "DD-RSH-CAM band edges of the host in our DFT code (6 atoms): 12 s on 8 vCPUs (AMD EPYC).", "DD-RSH-CAM relaxation, with a search for lower states, in our DFT code, 5 runs (54 atoms): 24 to 45 s each on one H200.", "HSE06 single point, with a search for lower states, in our DFT code (54 atoms): 9 s on one H200.", "DD-RSH-CAM single point, with a search for lower states, in our DFT code (54 atoms): 15 s on one H200.", "HSE06 single point of a reference in our DFT code, 2 runs (1 to 4 atoms): 14 to 23 s each on 8 vCPUs (AMD EPYC, Intel Xeon).", "r²SCAN+rVV10 single point, with a search for lower states, in our DFT code, 4 runs (54 atoms): 24 to 314 s each on 8 vCPUs (AMD EPYC, Intel Xeon).", "r²SCAN+rVV10 single point of a reference in our DFT code, 2 runs (1 to 4 atoms): 5 to 6 s each on 8 vCPUs (Intel Xeon).", "G₀W₀ of the host in our DFT code (6 atoms): 26 s on 16 vCPUs (Intel Xeon).", "G₀W₀ of a doped supercell in our DFT code (54 atoms): 129 s on 16 vCPUs (Intel Xeon)."]}